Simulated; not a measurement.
{"formula": "KZn2(BO3)Br2", "space_group": "R32", "property": "second-order optical susceptibility", "method": {"name": "r²SCAN perturbation theory to third order, for the electrons at low frequency with the ions held", "program": "The DFT code, with our own scripts for the figures over directions", "known_error": "In our tests on 17 crystals with gaps over 1.5 eV in r²SCAN, a main entry was typically 15% from the one measured with infrared light and at worst 3 times it, in NaNO₂, and small entries were far rougher."}, "notes": ["The response has local fields but no excitons, and keeps r²SCAN's own gap, which is about 4.4 eV on its k-mesh, though a mesh can miss the band edges.", "d is half of χ⁽²⁾, in Voigt's notation with x along a and z along c. Symmetry, and Kleinman's at low frequency, gives the entries that aren't listed, and all change sign in the inverted crystal.", "A powder's d is Kurtz and Perry's root mean square over orientations, which ignores phase matching. The largest d is a size, without its sign.", "Miller's ratio is the powder's d over the cube of the mean linear susceptibility.", "r²SCAN can make the gap of an oxide of Zn far too narrow and the electrons' response too large, as in our tests it made ZnO's d₃₃ three times what Zu et al. (arXiv:2304.14532) measured.", "The remaining notes are on the crystal's structure and ground state.", "The gap in r²SCAN is typically 20 to 30% too narrow, by our tests."], "values": {"powder_d_pm_per_V": 0.44, "largest_d_with_pump_and_harmonic_polarised_alike_pm_per_V": 0.64, "light_polarised_for_that_d": "along a", "d_pm_per_V": {"d11": -0.64}, "refractive_indices_for_light_polarised": {"across c": 1.587, "along c": 1.624}, "miller_ratio_pm_per_V": 0.117}, "structure": {"cell": {"a": 4.967, "c": 28.367}, "sites": [["K", "3a", 0, 0, 0], ["Zn", "6c", 0, 0, 0.1917], ["B", "3b", 0, 0, 0.5], ["O", "9e", 0.7234, 0, 0.5], ["Br", "6c", 0, 0, 0.2763]], "relaxed_in": "r²SCAN", "starting_structure": "a calculated one from the Open Quantum Materials Database"}, "ground_state": {"method": "r²SCAN", "program": "dft", "energy_above_hull_meV_per_atom": 0, "magnetic_order": "none"}, "run_times": {"this_property": ["r²SCAN DFPT Raman tensors and χ⁽²⁾ with their ground state (9 atoms, 4×4×4 k-mesh, further k-points of its own for the field's response): 65 s on 16 vCPUs (Intel Xeon)."]}}